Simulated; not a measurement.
{"formula": "AgPN2", "space_group": "I-42d", "property": "effective masses", "method": {"name": "r²SCAN without spin–orbit coupling or phonons, as the bare bands' conductivity masses, averaged over each edge's carriers at 300 K", "program": "The DFT code and BoltzTraP2 26.3.1", "known_error": "In our tests against HSE06 with spin–orbit coupling, r²SCAN's mean masses were 8% off for the electrons of 12 semiconductors and 13% off for the holes of nine, which were mostly too light."}, "notes": ["A carrier's mass is the harmonic mean over directions.", "The distance to the next band is the least at one k-point, among the states within 0.1 eV of the edge.", "Coordinates of k are in the reciprocal axes of the conventional cell.", "The remaining notes are on the crystal's structure and ground state.", "The gap in r²SCAN is typically 20 to 30% too narrow, by our tests."], "values": {"electron_mass_mₑ": 0.49, "electron_masses_by_direction_mₑ": {"in the ab plane": 0.45, "along c": 0.57}, "electron_density_of_states_mass_mₑ": 0.48, "effective_density_of_conduction_states_at_300_K_per_cm3": 8.3e+18, "conduction_bottom_at": "Γ", "distance_to_the_next_conduction_band_eV": 1.25, "hole_mass_mₑ": 1.6, "hole_masses_by_direction_mₑ": {"in the ab plane": 1.6, "along c": 1.6}, "hole_density_of_states_mass_mₑ": 3.9, "effective_density_of_valence_states_at_300_K_per_cm3": 1.9e+20, "valence_top_at": "near k = (0.37, 0.37, 0)", "distance_to_the_next_valence_band_eV": 0.13}, "structure": {"cell": {"a": 4.868, "c": 7.447}, "sites": [["Ag", "4a", 0, 0, 0], ["P", "4b", 0, 0, 0.5], ["N", "8d", 0.3785, 0.25, 0.125]], "relaxed_in": "r²SCAN", "starting_structure": "a calculated one from the Alexandria database"}, "ground_state": {"method": "r²SCAN", "program": "dft", "energy_above_hull_meV_per_atom": 114, "magnetic_order": "none"}, "run_times": {"this_property": ["r²SCAN single point with band energies, 7 runs (8 atoms, 5×5×5 k-mesh): from 5 s (bands at 1 k-point) to 19 s (bands at 320 k-points) on 4 vCPUs (AMD EPYC), summing to 74 s.", "BoltzTraP2, band interpolation and Boltzmann transport (8 atoms, 3 bands, 654 irreducible k-points): 31 s on 4 vCPUs (Intel Xeon).", "Together these used 7.0 vCPU-minutes."]}}